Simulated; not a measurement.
{"formula": "SrAuO2", "space_group": "C2/m", "property": "infrared spectrum", "method": {"name": "r²SCAN, from the harmonic vibrations at Γ and the Born charges", "program": "dft", "known_error": "In our tests of r²SCAN on 200 measured infrared and Raman lines of 41 crystals, half of the frequencies were within 1.6% and nine in ten within 7%, soft ones worst, but no intensity was compared with a measurement."}, "notes": ["By symmetry, the optical modes are 3Ag + 3Bg, seen in Raman spectra alone; and 6Au + 9Bu, seen in infrared spectra alone.", "Only a few kinds of bond are examined in naming a mode's motion, so it may also stretch others.", "The lines are at their harmonic, transverse frequencies. Stability away from Γ wasn't calculated. Intensities are areas, averaged over directions and for a mole of the formula as it's written. A relative one has the largest as 100, and is null where symmetry forbids the line. Brackets give the direction of the field that is absorbed. Only the main shares of the kinetic energy are given.", "The values leave out spin–orbit coupling.", "The remaining notes are on the crystal's structure and ground state.", "In our tests on compounds of Rh, Ir, Pd, Pt or Au with oxygen or a halogen, the gap in r²SCAN was typically 30 to 50% narrower than HSE06's, which may itself be too wide."], "caution": "Some of these results are doubtful; see the notes after them.", "structure": {"cell": {"a": 7.088, "b": 9.851, "c": 3.624, "beta": 89.94}, "sites": [["Sr", "4e", 0.25, 0.25, 0], ["Au", "2c", 0, 0, 0.5], ["Au", "2d", 0, 0.5, 0.5], ["O", "4h", 0, 0.2058, 0.5], ["O", "4i", 0.2508, 0, 0.7725]], "relaxed_in": "r²SCAN", "starting_structure": "a calculated one from the Materials Project"}, "values": {"infrared_active_lines": 15, "strongest_line_cm-1": 502, "its_intensity_km_per_mol": 639, "total_intensity_km_per_mol": 2047, "highest_polar_longitudinal_frequency_cm-1": 643, "lines": [{"frequency_cm-1": 61, "symmetry": "Bu (⊥ b)", "relative_intensity": 3, "raman_active": false, "kinetic_energy": "Sr 51%, Au 44%"}, {"frequency_cm-1": 89, "symmetry": "Au (∥ b)", "relative_intensity": 2, "raman_active": false, "kinetic_energy": "Sr 96%"}, {"frequency_cm-1": 90, "symmetry": "Bu (⊥ b)", "relative_intensity": 3, "raman_active": false, "kinetic_energy": "Au 50%, Sr 47%"}, {"frequency_cm-1": 94, "symmetry": "Bu (⊥ b)", "relative_intensity": 3, "raman_active": false, "kinetic_energy": "Sr 65%, Au 32%"}, {"frequency_cm-1": 101, "symmetry": "Au (∥ b)", "relative_intensity": 0, "raman_active": false, "kinetic_energy": "Au 80%, Sr 17%"}, {"frequency_cm-1": 115, "symmetry": "Bu (⊥ b)", "relative_intensity": 6, "raman_active": false, "kinetic_energy": "Au 53%, Sr 46%"}, {"frequency_cm-1": 125, "symmetry": "Au (∥ b)", "relative_intensity": 14, "raman_active": false, "kinetic_energy": "Sr 66%, Au 29%"}, {"frequency_cm-1": 177, "symmetry": "Bu (⊥ b)", "relative_intensity": 2, "raman_active": false, "kinetic_energy": "Au 68%, Sr 26%"}, {"frequency_cm-1": 191, "symmetry": "Au (∥ b)", "relative_intensity": 7, "raman_active": false, "kinetic_energy": "Sr 91%"}, {"frequency_cm-1": 251, "symmetry": "Bg", "relative_intensity": null, "raman_active": true, "kinetic_energy": "O 100%"}, {"frequency_cm-1": 277, "symmetry": "Bg", "relative_intensity": null, "raman_active": true, "kinetic_energy": "O 100%"}, {"frequency_cm-1": 299, "symmetry": "Bu (⊥ b)", "relative_intensity": 32, "raman_active": false, "kinetic_energy": "O 91%"}, {"frequency_cm-1": 339, "symmetry": "Au (∥ b)", "relative_intensity": 9, "raman_active": false, "kinetic_energy": "O 94%"}, {"frequency_cm-1": 341, "symmetry": "Bu (⊥ b)", "relative_intensity": 24, "raman_active": false, "kinetic_energy": "O 92%"}, {"frequency_cm-1": 366, "symmetry": "Ag", "relative_intensity": null, "raman_active": true, "kinetic_energy": "O 100%"}, {"frequency_cm-1": 406, "symmetry": "Bg", "relative_intensity": null, "raman_active": true, "kinetic_energy": "O 100%"}, {"frequency_cm-1": 471, "symmetry": "Bu (⊥ b)", "relative_intensity": 20, "raman_active": false, "kinetic_energy": "O 88%", "motion": "stretches Au–O"}, {"frequency_cm-1": 502, "symmetry": "Au (∥ b)", "relative_intensity": 100, "raman_active": false, "kinetic_energy": "O 86%", "motion": "stretches Au–O"}, {"frequency_cm-1": 514, "symmetry": "Ag", "relative_intensity": null, "raman_active": true, "kinetic_energy": "O 100%", "motion": "stretches Au–O"}, {"frequency_cm-1": 575, "symmetry": "Bu (⊥ b)", "relative_intensity": 95, "raman_active": false, "kinetic_energy": "O 91%", "motion": "stretches Au–O"}, {"frequency_cm-1": 588, "symmetry": "Ag", "relative_intensity": null, "raman_active": true, "kinetic_energy": "O 100%", "motion": "stretches Au–O"}]}, "ground_state": {"method": "r²SCAN", "program": "dft", "energy_above_hull_meV_per_atom": 49, "magnetic_order": "none"}, "notes_on_the_results": {"notes": ["The second strongest line, at 575 cm⁻¹, is 95% as strong as the strongest, so a small error could make them change places.", "The Born charges, as means over directions and each element's atoms, are 2.75 for Sr, 1.24 for Au and −1.99 for O. A line's dipole needn't follow from the mean Born charges, since their principal values run from −0.64 to 3.29 for Au and from −3.29 to −1.00 for O."]}, "run_times": {"this_property": ["r²SCAN DFPT Γ-point phonons, permittivity and Born charges with their ground state (8 atoms, 120 k-points, 360-point k-mesh for the density and further k-points of its own for the field's response): 3.0 min on 4 vCPUs (Intel Xeon 6975P-C)."]}}